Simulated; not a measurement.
{"formula": "CoRhPd2As2", "space_group": "P-4m2", "property": "plasma frequency and Fermi velocity", "method": {"name": "r²SCAN", "program": "The DFT code and BoltzTraP2 26.3.1", "known_error": "In our tests on 28 metals, its plasma frequencies missed the measured ones by 13% in the median and were mostly too high, most of all in the magnets Fe and FeSn, at 1.7 and 2.6 times the measured."}, "notes": ["BoltzTraP2 interpolated the bands from 220 irreducible k-points. The sums over the Fermi surface are at 300 K, without spin–orbit coupling. The plasma frequency is Drude's, unscreened. All electrons are taken to have one mean free path λ, which isn't calculated. Correlations that make electrons heavier are left out.", "The remaining notes are on the crystal's structure and ground state.", "r²SCAN puts the magnetic metals Cr, Fe and Co too low in energy beside many of their compounds, so one that has been made can seem unstable, most of all where that element is among its competing phases."], "values": {"plasma_frequency_eV": 2.91, "rms_fermi_velocity_1e5_m_per_s": 5.52, "resistivity_times_mean_free_path_1e-16_ohm_m2": 32.7, "lowest_plasma_frequency_eV": 2.47, "highest_plasma_frequency_eV": 3.11, "resistivity_times_mean_free_path_along_best_axis_1e-16_ohm_m2": 29.0, "resistivity_times_mean_free_path_along_worst_axis_1e-16_ohm_m2": 43.7}, "structure": {"cell": {"a": 3.779, "c": 6.153}, "sites": [["Co", "1a", 0, 0, 0], ["Rh", "1b", 0.5, 0.5, 0], ["Pd", "2g", 0, 0.5, 0.3686], ["As", "2g", 0, 0.5, 0.7624]], "relaxed_in": "r²SCAN", "starting_structure": "a calculated one from the Open Quantum Materials Database"}, "ground_state": {"method": "r²SCAN", "program": "dft", "energy_above_hull_meV_per_atom": 25, "magnetic_order": "none"}, "notes_on_the_results": {"notes": ["The plasma frequency is 3.11 eV in the ab plane and 2.47 along c, with a root mean square of 2.91. On their own k-mesh, these sums have 0.16 states per eV and atom at the Fermi level.", "The resistivity times λ is 29.0 × 10⁻¹⁶ Ω m² in the ab plane and 43.7 along c, with a harmonic mean of 32.7."]}, "run_times": {"this_property": ["r²SCAN single point with band energies, 3 runs (6 atoms, 512 k-points): from 15 s (bands at 90 k-points) to 37 s (bands at 320 k-points) on 4 vCPUs (AMD EPYC), summing to 75 s.", "BoltzTraP2, band interpolation and Boltzmann transport, 2 runs (6 atoms, 4 bands): 3 s (220 irreducible k-points) and 4 s (90 irreducible k-points) on 4 vCPUs (AMD EPYC).", "Together these used 5.5 vCPU-minutes."]}}